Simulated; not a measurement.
{"formula": "Ca6GaN5", "space_group": "P6_3/mcm", "property": "phonon spectrum", "method": {"name": "harmonic phonons by finite displacements in r²SCAN", "program": "The DFT code for the forces and phonopy 4.13 for the interpolation, with our own scripts for the force constants and sums", "known_error": "In our tests of r²SCAN on insulators without moments, the highest optical frequency at Γ, without any longitudinal shift, was typically 1.3% from the measured one (91 crystals) and the entropy at 298 K 1.2% (62), with nine in ten within about 6 and 4%, but one soft polar mode was 30% too low."}, "notes": ["The force constants are from frozen waves at 4 distinct wavevectors, on a superlattice that is at least 12 Å across.", "The LO–TO splitting is from Born charges and ε∞ found by perturbation theory with r²SCAN.", "The optical frequencies at Γ are without the shift of the longitudinal modes.", "The sums over the modes are given whether or not the crystal survives to each temperature, and leave out anharmonicity and thermal expansion.", "An instability between the calculated wavevectors could be missed, as could a weak one to a uniform strain.", "The Debye temperature is that of a Debye spectrum with the same mean frequency, and can lie far from the usual one, which rests on the sound waves.", "The dispersion's lines are in the reciprocal axes of the conventional cell, and run from Γ up to the wave that doubles the primitive cell. A point with * is interpolated, which is least sure for the lowest branches, and can make a real mode imaginary. At ζ = 0 the longitudinal modes have their shift for that direction."], "caution": "Some of these results are doubtful; see the notes after them.", "values": {"has_imaginary_modes": null, "highest_frequency_cm-1": 729, "optical_frequencies_at_gamma_cm-1": [53, 53, 88, 88, 116, 116, 129, 131, 131, 131, 160, 164, 164, 176, 176, 181, 183, 183, 185, 188, 194, 194, 206, 206, 216, 232, 232, 244, 244, 245, 245, 258, 258, 263, 268, 269, 269, 273, 273, 281, 281, 301, 309, 315, 315, 315, 329, 329, 337, 340, 357, 357, 363, 364, 373, 373, 427, 427, 428, 428, 440, 482, 552, 664, 664, 665, 665, 714, 714], "highest_longitudinal_frequency_at_gamma_cm-1": 716, "frequencies_at_zone_boundary_cm-1": {"M": [8, 94, 106, 107, 109, 114, 115, 123, 132, 133, 144, 151, 156, 165, 165, 171, 177, 180, 188, 190, 196, 197, 199, 200, 203, 204, 208, 215, 220, 222, 227, 227, 231, 235, 239, 245, 249, 253, 269, 279, 280, 281, 282, 285, 291, 299, 299, 303, 312, 315, 317, 322, 336, 339, 339, 341, 405, 411, 423, 434, 443, 446, 456, 457, 458, 460, 671, 676, 685, 697, 726, 726], "A": [32, 32, 32, 32, 97, 97, 101, 101, 101, 101, 134, 134, 154, 154, 154, 154, 171, 171, 171, 171, 187, 187, 189, 189, 209, 209, 230, 230, 230, 230, 240, 240, 240, 240, 257, 257, 257, 257, 277, 277, 281, 281, 281, 281, 310, 310, 322, 322, 322, 322, 328, 328, 363, 363, 366, 366, 366, 366, 428, 428, 428, 428, 435, 435, 549, 549, 665, 665, 665, 665, 714, 714], "L": [66, 66, 110, 110, 118, 118, 129, 129, 131, 131, 146, 146, 156, 156, 156, 156, 176, 176, 189, 189, 189, 189, 202, 202, 202, 202, 209, 209, 219, 219, 231, 231, 245, 245, 248, 248, 259, 259, 265, 265, 266, 266, 287, 287, 294, 294, 312, 312, 315, 315, 323, 323, 328, 328, 338, 338, 409, 409, 428, 428, 448, 448, 451, 451, 461, 461, 673, 673, 691, 691, 726, 726]}, "dispersion_cm-1": {"(ζ, 0, 0)": {"ζ = 0": [0, 0, 0, 53, 53, 88, 88, 116, 116, 129, 131, 131, 131, 160, 164, 176, 176, 178, 181, 183, 183, 185, 188, 194, 194, 206, 215, 216, 232, 232, 244, 244, 245, 245, 258, 258, 263, 268, 269, 273, 273, 279, 281, 281, 301, 309, 315, 315, 329, 329, 337, 340, 350, 357, 357, 363, 364, 373, 427, 427, 428, 428, 440, 440, 482, 552, 664, 665, 665, 714, 714, 716], "ζ = 1/4*": [24, 61, 69, 84, 98, 104, 111, 117, 122, 128, 135, 143, 153, 163, 166, 166, 169, 170, 174, 180, 185, 190, 196, 202, 208, 210, 216, 220, 222, 226, 236, 237, 239, 242, 253, 253, 254, 261, 263, 270, 276, 280, 284, 289, 304, 304, 309, 314, 318, 323, 325, 328, 334, 346, 350, 351, 379, 387, 424, 432, 437, 439, 453, 454, 468, 508, 667, 670, 681, 705, 719, 723], "ζ = 1/2": [8, 94, 106, 107, 109, 114, 115, 123, 132, 133, 144, 151, 156, 165, 165, 171, 177, 180, 188, 190, 196, 197, 199, 200, 203, 204, 208, 215, 220, 222, 227, 227, 231, 235, 239, 245, 249, 253, 269, 279, 280, 281, 282, 285, 291, 299, 299, 303, 312, 315, 317, 322, 336, 339, 339, 341, 405, 411, 423, 434, 443, 446, 456, 457, 458, 460, 671, 676, 685, 697, 726, 726]}, "(ζ, ζ, 0)": {"ζ = 0": [0, 0, 0, 53, 53, 88, 88, 116, 116, 129, 131, 131, 131, 160, 164, 176, 176, 178, 181, 183, 183, 185, 188, 194, 194, 206, 215, 216, 232, 232, 244, 244, 245, 245, 258, 258, 263, 268, 269, 273, 273, 279, 281, 281, 301, 309, 315, 315, 329, 329, 337, 340, 350, 357, 357, 363, 364, 373, 427, 427, 428, 428, 440, 440, 482, 552, 664, 665, 665, 714, 714, 716], "ζ = 1/3*": [73, 73, 110, 114, 127, 128, 136, 136, 137, 139, 139, 143, 147, 147, 150, 150, 162, 181, 184, 184, 192, 192, 194, 196, 207, 207, 210, 210, 220, 221, 230, 237, 242, 242, 255, 256, 256, 265, 265, 267, 267, 286, 286, 290, 293, 293, 295, 295, 302, 310, 310, 330, 337, 337, 338, 345, 419, 419, 423, 423, 442, 442, 442, 442, 463, 470, 678, 678, 687, 687, 725, 729], "ζ = 1/2": [8, 94, 106, 107, 109, 114, 115, 123, 132, 133, 144, 151, 156, 165, 165, 171, 177, 180, 188, 190, 196, 197, 199, 200, 203, 204, 208, 215, 220, 222, 227, 227, 231, 235, 239, 245, 249, 253, 269, 279, 280, 281, 282, 285, 291, 299, 299, 303, 312, 315, 317, 322, 336, 339, 339, 341, 405, 411, 423, 434, 443, 446, 456, 457, 458, 460, 671, 676, 685, 697, 726, 726]}, "(0, 0, ζ)": {"ζ = 0": [0, 0, 0, 53, 53, 88, 88, 116, 116, 130, 131, 131, 131, 160, 164, 164, 176, 176, 181, 183, 183, 185, 194, 194, 204, 206, 206, 216, 232, 232, 244, 244, 245, 245, 258, 258, 263, 268, 269, 269, 273, 273, 281, 281, 301, 309, 315, 315, 329, 329, 337, 340, 357, 357, 363, 364, 373, 373, 426, 427, 427, 428, 428, 440, 546, 552, 664, 664, 665, 665, 714, 714], "ζ = 1/4*": [16, 16, 46, 46, 50, 92, 92, 111, 111, 126, 131, 138, 138, 146, 165, 165, 174, 174, 174, 174, 183, 186, 192, 192, 206, 212, 216, 216, 235, 235, 240, 240, 245, 245, 255, 255, 264, 264, 267, 277, 277, 282, 282, 283, 290, 318, 318, 318, 327, 327, 332, 335, 360, 360, 363, 364, 371, 371, 427, 427, 428, 428, 429, 439, 547, 551, 664, 664, 665, 665, 714, 714], "ζ = 1/2": [32, 32, 32, 32, 97, 97, 101, 101, 101, 101, 134, 134, 154, 154, 154, 154, 171, 171, 171, 171, 187, 187, 189, 189, 209, 209, 230, 230, 230, 230, 240, 240, 240, 240, 257, 257, 257, 257, 277, 277, 281, 281, 281, 281, 310, 310, 322, 322, 322, 322, 328, 328, 363, 363, 366, 366, 366, 366, 428, 428, 428, 428, 435, 435, 549, 549, 665, 665, 665, 665, 714, 714]}}, "density_of_states": {"bin_width_cm-1": 40, "percent_of_modes": [1, 2, 7, 10, 13, 12, 12, 12, 8, 2, 5, 6, 1, 0, 0, 0, 3, 3, 2]}, "mean_frequency_cm-1": 288, "mean_frequency_by_element_cm-1": {"Ca": 213, "Ga": 228, "N": 390}, "debye_temperature_of_the_mean_frequency_K": 553, "widest_gap_cm-1": 112, "branch_groups": [{"branches": 66, "range_cm-1": [0, 552], "kinetic_energy_percent": {"Ca": 54, "N": 37}}, {"branches": 6, "range_cm-1": [664, 729], "kinetic_energy_percent": {"N": 90}}], "zero_point_energy_meV_per_atom": 53.6, "vibrational_free_energy_meV_per_atom": {"50 K": 53, "100 K": 52, "200 K": 41, "298 K": 22, "600 K": -77, "1000 K": -264}, "vibrational_entropy_J_per_K_mol_atoms": {"50 K": 1.3, "100 K": 5.5, "200 K": 15.1, "298 K": 22.8, "600 K": 38.5, "1000 K": 50.9}, "isochoric_heat_capacity_J_per_K_mol_atoms": {"50 K": 3.1, "100 K": 9.7, "200 K": 17.6, "298 K": 20.8, "600 K": 23.7, "1000 K": 24.5}, "isochoric_specific_heat_at_298_K_J_per_g_K": 0.658, "mean_on_site_force_constant_N_per_m": {"Ca": 123, "Ga": 320, "N": 151}, "rms_displacement_along_one_axis_at_298_K_Å": null, "rms_displacement_along_one_axis_at_0_K_Å": null, "rms_displacement_by_axis_at_298_K_Å": null}, "structure": {"cell": {"a": 6.287, "c": 12.131}, "sites": [["Ca", "12k", 0.4099, 0, 0.1228], ["Ga", "2a", 0, 0, 0.25], ["N", "4d", "1/3", "2/3", 0], ["N", "6g", 0.7036, 0, 0.25]], "relaxed_in": "r²SCAN", "starting_structure": "a calculated one from the Materials Project"}, "ground_state": {"method": "r²SCAN", "program": "dft", "energy_above_hull_meV_per_atom": 0, "magnetic_order": "none"}, "notes_on_the_results": {"notes": ["The mode of 8 cm⁻¹ at M is within the calculation's noise of zero, and so might be imaginary.", "The zone's boundary is listed only where a wave doubles the cell. The softest mode there has 77% of its kinetic energy on Ca and 23% on N. N moves furthest.", "A mode at Γ or on the zone's boundary is too soft, beside the calculation's noise, to be sure of its frequency or that it's real, so the displacements are unsettled and may be far off, and the sums at 50 to 200 K are less sure than the rest.", "The remaining notes are on the crystal's structure and ground state.", "At its size, the gap in r²SCAN is typically 20 to 40% too narrow, by our tests, and can be under half the real one."]}, "run_times": {"this_property": ["r²SCAN single point (24 atoms, 144 k-points): 38 s on 4 vCPUs (AMD EPYC).", "r²SCAN single point, 37 runs: from 30 s (24 atoms, 144 k-points) to 2.0 min (48 atoms, 72 k-points) on 16 vCPUs (AMD EPYC), summing to 41 min.", "r²SCAN DFPT permittivity and Born charges with their ground state (24 atoms, 75 k-points, further k-points of its own for the field's response): 40 s on 16 vCPUs (AMD EPYC).", "phonopy, phonon spectrum and thermal properties from given force constants (24 atoms): 6 s on 4 vCPUs (Intel Xeon).", "phonopy, phonon density of states from given force constants (24 atoms): 3 s on 4 vCPUs (Intel Xeon).", "phonopy, phonon dispersion from given force constants (24 atoms): 2 s on 4 vCPUs (Intel Xeon).", "Together these used 11 vCPU-hours."]}}